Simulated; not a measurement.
{"formula": "NdHO", "space_group": "P4/nmm", "property": "surface energy and band edges", "of": {"face": "(1 1 1)", "terminations": ["H2O2, with 4 Nd at 0.09 Å beneath it as cut", "Nd, with Nd2H4O4 at 0.21 Å beneath it as cut"]}, "method": {"name": "r²SCAN on a slab, with HSE06 for the band edges that are marked so", "program": "our DFT code", "known_error": "In our tests on ten faces, ionisation energies were on average 0.4 eV off in HSE06 and 0.8 in r²SCAN, and up to 1.1 and 1.7 too low (MgO), and seven faces' affinities 0.3 and 0.4 eV off on average, and up to 0.9 and 1.2; the surface energy is untested."}, "notes": ["The cut breaks 9.1 Nd–H (2.43 to 2.54 Å) and 9.1 Nd–O (2.34 to 2.40 Å) bonds per nm², for the two new faces together.", "The slab's two sides differ, so its energy and stress are their means, and any pair of numbers is in the order of the terminations.", "The band edges leave out the 4f levels of Nd, which may really lie in the gap and set the ionisation energy or the affinity.", "The slab is bare and stoichiometric. A learned potential (PET-OMat) chose its cut and starting positions, from which r²SCAN relaxed it, with its middle held. A reconstruction may have been missed.", "The remaining notes are on the crystal's structure and ground state.", "A real form can lie above another if it is made at high pressure or temperature. DFT can also misrank two forms, as r²SCAN puts rutile above anatase, and hcp Co above bcc.", "Nd is calculated as trivalent, with its 4f electrons held in the core, so their moment and levels are left out. Its PAW file is pslibrary's, regenerated with an added f projector that was set by agreement with VASP.", "The gap in r²SCAN is usually too narrow, but the 4f levels that are left out, above all Pr's and Tb's, can really lie inside a wide gap, and make the real one narrower still."], "caution": "The crystal's structure or ground state is in some doubt; see the notes after the results.", "structure": {"origin_choice": 2, "cell": {"a": 7.894, "c": 5.575}, "sites": [["Nd", "2a", 0.75, 0.25, 0], ["Nd", "2c", 0.25, 0.25, 0.0538], ["Nd", "4e", 0, 0, 0.5], ["O", "8i", 0.25, 0.5147, 0.2561], ["H", "8i", 0.25, 0.0206, 0.7529]], "relaxed_in": "r²SCAN", "starting_structure": "a calculated one from the Materials Project", "slab": {"atoms": 120, "thickness_A": 19.7, "surface_cell": {"a": 9.66, "b": 9.66, "gamma": 70.6}}}, "values": {"mean_surface_energy_J_per_m2": 1.07, "ionisation_energy_eV": [4.2, 4.08], "electron_affinity_eV": [1.85, 1.72], "ionisation_energy_hse06_eV": [4.57, 4.45], "electron_affinity_hse06_eV": [1.57, 1.45], "mean_tensile_surface_stress_averaged_over_directions_N_per_m": 0.1, "outer_atoms_move_out_from_slab_middle_A": [{"H": 0.11, "O": -0.11}, {"Nd": -0.24}]}, "ground_state": {"method": "r²SCAN", "program": "our DFT code", "energy_above_hull_meV_per_atom": 25, "magnetic_order_without_4f_moments": "none"}, "notes_on_the_results": {"notes": ["The remaining notes are on the crystal's structure and ground state.", "The crystal lies 25 meV per atom above another structure of this formula, one from our own calculations in space group P-62m."]}, "run_times": {"this_property": ["The learned potential PET-OMat, first guess at the structure, which DFT may not use (24 atoms): 7 s on 4 vCPUs (Intel Xeon).", "The learned potential PET-OMat, screening and relaxations of candidate slabs, 3 runs (at most 128 atoms): from 75 s (1 face) to 6.0 min (12 faces) on 16 vCPUs, summing to 9.6 min.", "Our DFT code, r²SCAN relaxation in a fixed cell, 6 runs (cell with vacuum): from 22 s (48 atoms, 9 k-points, 6 steps) to 1.8 min (144 atoms, 6 k-points, 4 steps) on 16 vCPUs (AMD EPYC), summing to 5.1 min.", "Our DFT code, r²SCAN single point, 10 runs (cell with vacuum): from 16 s (72 atoms, 4 k-points) to 78 s (120 atoms, 9 k-points) on 16 vCPUs (AMD EPYC), summing to 6.2 min.", "Our DFT code, r²SCAN single point, 4 runs: from 15 s (24 atoms, 48 k-points) to 42 s (48 atoms, 6 k-points, cell with vacuum) on 4 vCPUs (AMD EPYC), summing to 93 s.", "Our DFT code, r²SCAN single point with band energies, 3 runs (cell with vacuum): from 59 s (72 atoms, 12 k-points, bands at 22 k-points) to 2.8 min (144 atoms, 6 k-points, bands at 14 k-points) on 16 vCPUs (AMD EPYC), summing to 5.5 min.", "Our DFT code, r²SCAN single point with band energies (24 atoms, 36 k-points, bands at 1 k-point): 10 s on 4 vCPUs (AMD EPYC).", "Our DFT code, HSE06 single point with band energies (24 atoms, 36 k-points, bands at 1 k-point): 94 s on 16 vCPUs (AMD EPYC).", "Our DFT code, HSE06 single point (96 atoms, 2 k-points, cell with vacuum): 13 min on 32 vCPUs (AMD EPYC).", "Our DFT code, HSE06 single point, 2 runs (cell with vacuum): 12 min (48 atoms, 6 k-points) and 29 min (72 atoms, 4 k-points) on 16 vCPUs (AMD EPYC).", "Together these used 26 vCPU-hours.", "These runs were for 3 cuts of its faces together."]}}